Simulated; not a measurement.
{"material": "amorphous Ga₀.₉Sr₀.₁O₁.₄₅ on GaN", "family": "amorphous insulators on GaN and silicon carbide", "design": {"channel": "GaN", "host": "Ga", "guest": "Sr", "share": 0.1, "nitrogen": 0}, "what": "one cell of amorphous Ga₀.₉Sr₀.₁O₁.₄₅", "formula": "Ga44Sr5O71", "method": "Quenched from the melt with the learned potential PET-MAD, which also gave the vibrations, and relaxed with its cell in r²SCAN (our DFT code). The gap with vibrations is from one snapshot, so its difference from the gap at rest is noisy. A gap is at Γ. It passes over one filled level for every 20 anions, and up to as many empty ones that are spread over fewer than ten atoms. The optical permittivity is from r²SCAN in VASP.", "check_against_measurements": {"summary": "Barriers for holes were compared with 18 photoemission values from three groups, mostly of simple oxides on GaN. A change of insulator within one group's values was 0.63 eV off, against 1.03 eV for predicting no change, but among the metal oxides alone it was hardly better than predicting no change. Barriers for electrons failed the same check (1.6 eV off, no better than no change), and oxynitrides, the interface's own dipole and the other properties are unchecked.", "properties": {"barrier for holes": {"bar": "missed, with an error in a change of 0.63 eV, where 0.5 was allowed and predicting no change gives 1.03", "least_change_taken_as_resolved": "0.65 eV"}}, "failed": {"barrier for electrons": "an error in a change of 1.63 eV, against a bar of 0.50 and 1.60 for predicting no change"}}, "known_limit": "Against 12 measured cases on GaN and SiC, ten of this method's conduction edges were within about 0.8 eV, as often high as low. MgO's was about 3 eV too low, and that of an oxide of Al and Ti 1.5 eV too high. So a change in the barrier for electrons between insulators was no better than predicting none.", "caveats": ["By our own rule, a cell is partly crystallised if its cations' strongest Bragg peak is over half a perfect crystal's. Glassy ones have 0.15 to 0.4 of it, and some lie between.", "The hybrid's gaps of these glasses can miss those of real films by about 2 eV either way. Silica's is 9.9 eV against a measured 8.9 (Afanas'ev and Stesmans, 2000), and MgO's barriers on GaN are 2.3 eV for holes and 0.1 for electrons, against a measured 1.2 and 2.8 (Supardan and colleagues, 2019)."], "quench_ps": 13.8, "partly_crystallised": false, "density_g_cm3": 4.607, "optical_permittivity_zz": 3.127, "gap_ev": {"r2scan": 2.751, "hse06": 3.878, "dielectric_dependent_pbe0": 5.295, "dielectric_dependent_pbe0_with_vibrations": 5.059}, "cations": {"Ga": {"anions_around": 4.386, "median_bond_angstrom": 1.885}, "Sr": {"anions_around": 6.6, "median_bond_angstrom": 2.605}}, "largest_force_left_ev_angstrom": 0.064, "structure_from_learned_potential": {"lattice_angstrom": [[11.888, 0.0, 0.0], [0.0, 11.888, 0.0], [0.0, 0.0, 11.888]], "sites_fractional": [["O", 0.4367, 0.2968, 0.7671], ["Ga", 0.2858, 0.7365, 0.2619], ["O", 0.4006, 0.8679, 0.791], ["O", 0.911, 0.5744, 0.5109], ["Ga", 0.8257, 0.6143, 0.2143], ["O", 0.1836, 0.9551, 0.5274], ["Ga", 0.8339, 0.9845, 0.9092], ["Sr", 0.5352, 0.7245, 0.6798], ["O", 0.7975, 0.9491, 0.0617], ["Ga", 0.5333, 0.246, 0.6521], ["O", 0.5459, 0.7979, 0.2968], ["O", 0.045, 0.4563, 0.0588], ["O", 0.3879, 0.6241, 0.2898], ["Sr", 0.5406, 0.1815, 0.3112], ["O", 0.8545, 0.8314, 0.862], ["O", 0.9542, 0.0852, 0.479], ["O", 0.3917, 0.3231, 0.2438], ["O", 0.7587, 0.7532, 0.2161], ["Ga", 0.7355, 0.3998, 0.6912], ["Ga", 0.0185, 0.199, 0.8214], ["O", 0.0472, 0.8346, 0.0025], ["O", 0.6631, 0.6971, 0.4467], ["O", 0.8783, 0.4616, 0.7071], ["O", 0.1039, 0.6422, 0.9209], ["O", 0.3833, 0.058, 0.4082], ["Ga", 0.0906, 0.5517, 0.1755], ["Ga", 0.6684, 0.4596, 0.257], ["O", 0.1851, 0.7262, 0.388], ["Ga", 0.1601, 0.5779, 0.4267], ["Ga", 0.9953, 0.5537, 0.6479], ["O", 0.3228, 0.1182, 0.6483], ["Ga", 0.2664, 0.0873, 0.5031], ["O", 0.7588, 0.1165, 0.301], ["Ga", 0.8008, 0.5739, 0.7914], ["Ga", 0.8217, 0.2473, 0.2602], ["O", 0.945, 0.9215, 0.6515], ["O", 0.6926, 0.4702, 0.8254], ["Ga", 0.2893, 0.2463, 0.7332], ["O", 0.5531, 0.0277, 0.1737], ["Ga", 0.6364, 0.9821, 0.595], ["O", 0.8011, 0.5131, 0.3332], ["O", 0.9951, 0.1838, 0.6689], ["O", 0.5041, 0.3037, 0.515], ["Ga", 0.4558, 0.7994, 0.9266], ["O", 0.3925, 0.7955, 0.4533], ["Ga", 0.1044, 0.965, 0.9341], ["O", 0.5422, 0.4855, 0.3409], ["Ga", 0.0965, 0.899, 0.6546], ["O", 0.0427, 0.3784, 0.5194], ["Ga", 0.5389, 0.4531, 0.4972], ["Ga", 0.4771, 0.8903, 0.1891], ["O", 0.9728, 0.3198, 0.9096], ["O", 0.6643, 0.0073, 0.9052], ["O", 0.7515, 0.6652, 0.6745], ["O", 0.9067, 0.3016, 0.3801], ["Ga", 0.2562, 0.1499, 0.9687], ["Ga", 0.3615, 0.4692, 0.2886], ["O", 0.5598, 0.0968, 0.7057], ["O", 0.3022, 0.7677, 0.9476], ["O", 0.2711, 0.4639, 0.421], ["O", 0.8196, 0.0893, 0.7861], ["O", 0.8337, 0.8917, 0.3758], ["Ga", 0.4995, 0.6721, 0.3955], ["Ga", 0.2488, 0.8106, 0.5032], ["O", 0.7549, 0.0775, 0.5579], ["O", 0.6199, 0.2309, 0.9287], ["O", 0.1626, 0.2395, 0.0866], ["Ga", 0.6968, 0.8213, 0.3497], ["Sr", 0.7515, 0.3683, 0.0043], ["O", 0.0889, 0.4855, 0.7679], ["Ga", 0.0074, 0.2264, 0.4961], ["Ga", 0.7582, 0.603, 0.5245], ["Ga", 0.2269, 0.5267, 0.7037], ["O", 0.8933, 0.2656, 0.1261], ["O", 0.964, 0.6986, 0.724], ["O", 0.0576, 0.517, 0.3277], ["O", 0.6836, 0.3139, 0.2203], ["Sr", 0.7013, 0.7189, 0.0113], ["O", 0.2125, 0.0171, 0.0218], ["O", 0.1918, 0.7743, 0.6398], ["Ga", 0.0242, 0.2994, 0.0604], ["Ga", 0.9782, 0.7313, 0.8839], ["O", 0.1519, 0.8977, 0.8009], ["Ga", 0.6747, 0.1375, 0.8129], ["Ga", 0.8882, 0.071, 0.6404], ["O", 0.8876, 0.5949, 0.9181], ["O", 0.48, 0.9362, 0.6052], ["O", 0.714, 0.537, 0.1278], ["Ga", 0.8367, 0.8077, 0.7008], ["O", 0.1802, 0.2082, 0.8375], ["O", 0.1789, 0.685, 0.1623], ["O", 0.1744, 0.2091, 0.4736], ["O", 0.26, 0.3768, 0.6511], ["O", 0.7002, 0.8723, 0.676], ["O", 0.4743, 0.5877, 0.528], ["O", 0.686, 0.4653, 0.5559], ["O", 0.3601, 0.2666, 0.0077], ["Ga", 0.4194, 0.0154, 0.7352], ["Ga", 0.9364, 0.4529, 0.4084], ["Ga", 0.1988, 0.3592, 0.5096], ["Ga", 0.4709, 0.2287, 0.907], ["O", 0.3228, 0.6309, 0.7523], ["O", 0.5387, 0.854, 0.0482], ["O", 0.9625, 0.6504, 0.1639], ["O", 0.2398, 0.4696, 0.1775], ["O", 0.3299, 0.8695, 0.2109], ["O", 0.617, 0.9541, 0.4338], ["O", 0.3893, 0.0986, 0.8712], ["Ga", 0.2674, 0.7748, 0.7857], ["Ga", 0.8159, 0.0381, 0.4167], ["O", 0.6824, 0.2609, 0.6972], ["O", 0.9877, 0.0631, 0.9079], ["Ga", 0.4641, 0.9335, 0.4488], ["Ga", 0.0264, 0.4966, 0.9091], ["Ga", 0.1742, 0.7374, 0.0213], ["Ga", 0.2831, 0.3272, 0.1325], ["Sr", 0.9328, 0.8606, 0.1932], ["Ga", 0.6438, 0.9875, 0.0561], ["O", 0.559, 0.7028, 0.8768], ["O", 0.1376, 0.5692, 0.5772]]}, "structure_after_r2scan": {"lattice_angstrom": [[11.653, 0.147, 0.105], [0.147, 11.896, 0.069], [0.105, 0.069, 12.072]], "sites_fractional": [["O", 0.4357, 0.2985, 0.7641], ["Ga", 0.2816, 0.7376, 0.2589], ["O", 0.401, 0.8692, 0.7926], ["O", 0.9087, 0.5749, 0.5106], ["Ga", 0.823, 0.6137, 0.2172], ["O", 0.1841, 0.9558, 0.5307], ["Ga", 0.8339, 0.9829, 0.9083], ["Sr", 0.5331, 0.7227, 0.681], ["O", 0.7968, 0.9424, 0.0591], ["Ga", 0.5348, 0.2455, 0.6502], ["O", 0.5422, 0.8042, 0.3006], ["O", 0.0507, 0.4549, 0.0549], ["O", 0.3876, 0.6254, 0.2903], ["Sr", 0.5439, 0.1785, 0.3128], ["O", 0.8538, 0.8317, 0.859], ["O", 0.9591, 0.0865, 0.4825], ["O", 0.3969, 0.3213, 0.2395], ["O", 0.7579, 0.755, 0.2209], ["Ga", 0.7327, 0.4005, 0.6936], ["Ga", 0.0149, 0.2, 0.8208], ["O", 0.045, 0.8344, 0.0003], ["O", 0.6589, 0.699, 0.449], ["O", 0.8773, 0.4612, 0.7073], ["O", 0.1057, 0.6413, 0.9193], ["O", 0.3839, 0.0584, 0.4093], ["Ga", 0.0919, 0.5488, 0.1735], ["Ga", 0.668, 0.4568, 0.2586], ["O", 0.1835, 0.7282, 0.3884], ["Ga", 0.1595, 0.579, 0.4248], ["Ga", 0.9939, 0.5519, 0.646], ["O", 0.3187, 0.119, 0.6508], ["Ga", 0.2667, 0.0873, 0.5074], ["O", 0.7682, 0.1137, 0.3031], ["Ga", 0.7956, 0.5721, 0.7929], ["Ga", 0.8277, 0.2456, 0.2615], ["O", 0.9438, 0.9211, 0.6505], ["O", 0.688, 0.4678, 0.8269], ["Ga", 0.2868, 0.2488, 0.7328], ["O", 0.551, 0.0284, 0.1743], ["Ga", 0.6357, 0.9825, 0.5943], ["O", 0.7992, 0.5113, 0.3337], ["O", 0.995, 0.1854, 0.67], ["O", 0.5034, 0.3019, 0.5152], ["Ga", 0.4581, 0.8016, 0.9274], ["O", 0.3943, 0.7953, 0.4606], ["Ga", 0.1051, 0.9639, 0.9339], ["O", 0.5381, 0.4785, 0.3429], ["Ga", 0.0973, 0.8981, 0.6568], ["O", 0.0401, 0.381, 0.5203], ["Ga", 0.5349, 0.4514, 0.4978], ["Ga", 0.4726, 0.8933, 0.1909], ["O", 0.9692, 0.3212, 0.9103], ["O", 0.6628, 0.0104, 0.9074], ["O", 0.7479, 0.6637, 0.6761], ["O", 0.9122, 0.3019, 0.3781], ["Ga", 0.2568, 0.1514, 0.9682], ["Ga", 0.3667, 0.4675, 0.2872], ["O", 0.5605, 0.0965, 0.7056], ["O", 0.3039, 0.7629, 0.9463], ["O", 0.2727, 0.4623, 0.4177], ["O", 0.8205, 0.0847, 0.7828], ["O", 0.8395, 0.8883, 0.3776], ["Ga", 0.4946, 0.6753, 0.3984], ["Ga", 0.2455, 0.809, 0.503], ["O", 0.7546, 0.0767, 0.556], ["O", 0.6226, 0.2342, 0.9242], ["O", 0.1655, 0.2367, 0.0889], ["Ga", 0.6972, 0.8238, 0.3531], ["Sr", 0.7486, 0.369, 0.0062], ["O", 0.0907, 0.4881, 0.7671], ["Ga", 0.009, 0.2285, 0.4957], ["Ga", 0.7536, 0.6039, 0.529], ["Ga", 0.2299, 0.5291, 0.6997], ["O", 0.8957, 0.2643, 0.1264], ["O", 0.9642, 0.6978, 0.7215], ["O", 0.0568, 0.5216, 0.327], ["O", 0.6857, 0.3119, 0.2225], ["Sr", 0.707, 0.7211, 0.0144], ["O", 0.2161, 0.0153, 0.0156], ["O", 0.1948, 0.7726, 0.6411], ["Ga", 0.0261, 0.2999, 0.0569], ["Ga", 0.9789, 0.7307, 0.8788], ["O", 0.149, 0.8939, 0.8017], ["Ga", 0.6745, 0.1376, 0.811], ["Ga", 0.8894, 0.0727, 0.6387], ["O", 0.8851, 0.5952, 0.9144], ["O", 0.4776, 0.9396, 0.6047], ["O", 0.7112, 0.5387, 0.132], ["Ga", 0.8364, 0.8067, 0.7007], ["O", 0.1779, 0.2121, 0.8394], ["O", 0.1771, 0.6856, 0.1612], ["O", 0.1764, 0.212, 0.4743], ["O", 0.2612, 0.3781, 0.6478], ["O", 0.6976, 0.8712, 0.6751], ["O", 0.4687, 0.587, 0.5274], ["O", 0.6824, 0.4661, 0.5594], ["O", 0.3605, 0.2697, 0.0043], ["Ga", 0.4182, 0.0165, 0.7361], ["Ga", 0.9362, 0.4541, 0.4084], ["Ga", 0.2003, 0.3612, 0.5098], ["Ga", 0.4712, 0.2326, 0.9025], ["O", 0.3265, 0.6285, 0.7529], ["O", 0.5347, 0.8558, 0.0501], ["O", 0.9597, 0.6453, 0.1566], ["O", 0.2425, 0.469, 0.1774], ["O", 0.3223, 0.8734, 0.2142], ["O", 0.6202, 0.9535, 0.4348], ["O", 0.3914, 0.1016, 0.8699], ["Ga", 0.2693, 0.7726, 0.787], ["Ga", 0.8234, 0.0345, 0.419], ["O", 0.6848, 0.2604, 0.6952], ["O", 0.9857, 0.0649, 0.9094], ["Ga", 0.4651, 0.9321, 0.4499], ["Ga", 0.0282, 0.4971, 0.908], ["Ga", 0.1725, 0.7342, 0.02], ["Ga", 0.2864, 0.3259, 0.1321], ["Sr", 0.9344, 0.8585, 0.1922], ["Ga", 0.6405, 0.9859, 0.0555], ["O", 0.5684, 0.7077, 0.8776], ["O", 0.1393, 0.5696, 0.5745]]}, "run_times": ["r²SCAN and HSE06 on the channel's crystal in our DFT code (4 atoms): 11 s on 16 vCPUs (Intel Xeon).", "melt, quench and vibrations of the glass with PET-MAD, 6 runs (120 atoms): 3,302 to 3,759 s each on 4 vCPUs (AMD EPYC).", "r²SCAN relaxation of the glass in our DFT code, 6 runs (120 atoms): 122 to 417 s each on 16 vCPUs (AMD EPYC, Intel Xeon).", "levels of the glass in our DFT code, once with HSE06 and twice with dielectric-dependent PBE0, 6 runs (120 atoms): 398 to 7,417 s each on 16 vCPUs (AMD EPYC, Intel Xeon).", "melt and quench of the insulator on the channel with PET-MAD, 10 runs (302 atoms): 1,007 to 2,652 s each on 16 vCPUs (AMD EPYC, Intel Xeon).", "r²SCAN relaxation of the stack in our DFT code, 10 runs (392 atoms): 296 to 719 s each on 16 vCPUs (AMD EPYC, Intel Xeon)."]}